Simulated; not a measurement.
{"material": "amorphous Al₆₈Mg₃₂ oxide", "family": "silicate glasses and oxynitrides", "design": {"base": "Al", "second": "Mg", "second_percent": 32, "third": null, "third_percent": 0, "fourth": null, "fourth_percent": 0, "nitrogen": 0}, "nominal_atomic_percent": {"Al": 29.06, "Mg": 13.68, "O": 57.26}, "method": "One cell of this glass, which learned potentials quenched from the melt and DFT then relaxed. One cell's values scatter about the glass's. Springs kept the hot anions from pairing. So fast a quench leaves more disorder than a real glass has, and the composition may really crystallise or unmix. VASP then calculated the cells in r²SCAN+rVV10 at one k-point, without spin. A learned potential proposes how the ions follow a strain or a field, and directions in which it slides are pinned. That can leave one cell's modulus a fifth too high. The moduli are Voigt's averages, an upper bound. Neighbours are counted within 1.32 times the cation's usual distance to its three nearest anions, and their means are over the cations. The mean bond length averages each kind of bond's median. The formation energy is from the elements' crystals and molecules, with no correction. The electrons' responses are plain r²SCAN's. The spectrum is of independent electrons on a finer mesh, with the empty bands raised by HSE06's shift. Tauc's line is fitted where α is 30,000 to 200,000 per cm, and no gap is given where it ends well below the cells' lowest transitions. The index is at 633 nm, from ε∞ in a finite field, with that spectrum's dispersion.", "check_against_measurements": {"summary": "Against measurements on dense films and bulk glasses of oxides and oxynitrides, this method's mean error, and its root-mean-square error in a change, were: density 1% low and 5% (45 cases); Young's modulus 18% low and 21% (29 cases); index 1% high and 3% (34 cases); dielectric constant κ 3% low and 37% (76 cases); Tauc gap 13% low and 23% (31 cases, and 1 with no value). Over amorphous materials of all sorts, they were 1% high and 2% for 50 bond lengths, and 1% high and 13% for 53 coordination numbers. No formation energy or thermal conductivity was compared.", "properties": {"density": {"bar": "met", "least_change_taken_as_resolved": "12%"}, "Young's modulus": {"bar": "missed, with an error in a change of 21% (23% among films), against a bar of 11% and 64% for predicting no change", "least_change_taken_as_resolved": "26%"}, "refractive index": {"bar": "missed, with an error in a change of 4.1% among films, against a bar of 3.5% and 19% for predicting no change", "least_change_taken_as_resolved": "7%"}, "dielectric constant κ": {"bar": "missed, with an error in a change of 37% (45% among films), against a bar of 15% and 90% for predicting no change", "least_change_taken_as_resolved": "45%"}, "Tauc gap": {"bar": "missed, with an error in a change of 23%, against a bar of 9% and 39% for predicting no change", "least_change_taken_as_resolved": "26%"}, "mean bond length": {"bar": "missed, with an error in a change of 2.7% among films, against a bar of 2% and 22% for predicting no change", "least_change_taken_as_resolved": "4%"}, "mean coordination number": {"bar": "missed, with an error in a change of 13% (15% among films), against a bar of 10% and 69% for predicting no change", "least_change_taken_as_resolved": "17%"}}}, "atoms_in_the_cell": {"Al": 30, "Mg": 14, "O": 59}, "density_g_per_cm3": 3.18, "youngs_modulus_gpa": 151.773, "mean_coordination": 4.75, "mean_bond_length_angstrom": 1.897, "formation_energy_ev_per_atom": -3.142, "static_dielectric_constant": 9.972, "refractive_index": 1.686, "tauc_gap_ev": 5.068, "bulk_modulus_gpa": 106.531, "shear_modulus_gpa": 60.106, "electronic_dielectric_constant": 2.797, "hse06_gap_between_levels_at_gamma_ev": 5.402, "failures": [], "structure_from_the_learned_potential": {"cubic_cell_side_angstrom": 10.3, "positions_angstrom": {"Al": [[8.531, 0.969, 1.424], [3.251, 9.835, 0.207], [9.204, 3.807, 10.201], [8.15, 1.43, 9.095], [0.575, 8.124, 6.37], [6.09, 9.598, 4.491], [3.706, 6.65, 8.575], [4.508, 1.916, 5.651], [4.057, 1.597, 2.283], [0.18, 9.371, 1.315], [0.197, 0.202, 7.258], [4.548, 8.506, 2.318], [4.529, 3.961, 0.638], [9.216, 2.919, 3.956], [9.795, 5.505, 5.372], [9.439, 5.692, 2.531], [2.593, 4.615, 6.29], [5.502, 0.488, 8.287], [6.811, 5.695, 9.444], [8.11, 8.905, 9.224], [1.419, 1.855, 0.552], [2.185, 9.173, 3.96], [5.344, 8.435, 9.545], [7.033, 3.335, 1.656], [4.82, 6.892, 4.707], [0.977, 8.119, 9.197], [9.195, 6.154, 8.067], [5.458, 4.948, 6.778], [2.016, 4.5, 9.449], [7.481, 8.515, 1.821]], "Mg": [[6.808, 7.913, 6.644], [7.866, 0.512, 6.242], [1.608, 3.937, 2.395], [1.918, 6.478, 4.17], [9.319, 8.855, 4.144], [10.298, 3.306, 7.149], [6.687, 5.858, 2.316], [3.345, 9.327, 6.548], [2.721, 2.094, 8.001], [4.471, 4.288, 3.518], [1.686, 1.795, 5.027], [2.626, 6.803, 1.333], [6.599, 2.585, 4.333], [7.529, 3.316, 7.106]], "O": [[9.727, 8.492, 10.091], [5.689, 3.396, 5.942], [9.085, 4.893, 6.832], [2.3, 6.255, 9.678], [4.179, 0.9, 7.193], [8.752, 9.65, 2.229], [9.06, 4.73, 4.016], [6.05, 6.293, 5.834], [7.591, 9.086, 5.2], [7.831, 0.121, 10.269], [4.854, 10.233, 9.815], [6.404, 4.158, 3.146], [0.007, 0.899, 0.995], [4.864, 8.59, 5.274], [3.057, 2.938, 5.998], [6.548, 4.632, 8.091], [2.805, 0.239, 4.85], [5.378, 6.663, 9.096], [5.309, 2.504, 1.331], [4.186, 8.081, 0.646], [1.168, 5.036, 5.367], [1.59, 4.136, 7.825], [3.695, 8.352, 8.289], [6.957, 8.022, 0.21], [3.701, 10.193, 1.995], [10.135, 9.709, 5.749], [8.734, 4.412, 1.56], [0.431, 6.974, 7.851], [9.855, 7.203, 5.177], [3.625, 5.543, 4.759], [6.13, 9.365, 2.717], [8.282, 7.04, 2.484], [0.904, 5.857, 2.455], [0.717, 9.132, 3.014], [8.922, 0.117, 8.026], [7.996, 2.464, 0.367], [0.591, 2.696, 3.696], [9.143, 2.845, 8.606], [3.812, 5.443, 7.305], [4.445, 2.315, 3.839], [0.783, 3.599, 0.198], [6.032, 0.886, 5.207], [3.491, 4.842, 1.816], [0.982, 1.674, 6.921], [8.483, 2.394, 5.518], [6.198, 4.8, 0.606], [2.078, 8.05, 5.447], [5.382, 6.99, 3.037], [8.067, 7.45, 8.061], [8.662, 5.398, 9.554], [2.515, 2.292, 1.82], [3.039, 7.854, 3.083], [8.011, 2.068, 2.834], [1.739, 8.788, 0.421], [3.537, 3.64, 9.551], [6.804, 1.622, 7.959], [1.257, 9.243, 7.815], [2.342, 0.955, 9.698], [6.382, 9.222, 8.136]]}}, "structure_relaxed_by_dft": {"cubic_cell_side_angstrom": 10.301, "positions_angstrom": {"Al": [[8.534, 0.965, 1.429], [3.247, 9.832, 0.203], [9.199, 3.82, 10.197], [8.146, 1.438, 9.1], [0.574, 8.129, 6.374], [6.09, 9.605, 4.493], [3.711, 6.647, 8.577], [4.506, 1.914, 5.649], [4.054, 1.587, 2.286], [0.18, 9.364, 1.322], [0.19, 0.211, 7.256], [4.552, 8.504, 2.316], [4.518, 3.938, 0.645], [9.223, 2.923, 3.956], [9.794, 5.512, 5.37], [9.452, 5.697, 2.522], [2.587, 4.612, 6.298], [5.495, 0.492, 8.29], [6.789, 5.661, 9.452], [8.114, 8.92, 9.221], [1.412, 1.854, 0.552], [2.188, 9.168, 3.963], [5.348, 8.439, 9.546], [7.031, 3.326, 1.656], [4.822, 6.896, 4.698], [0.971, 8.148, 9.195], [9.196, 6.175, 8.065], [5.453, 4.949, 6.771], [2.021, 4.488, 9.451], [7.477, 8.517, 1.824]], "Mg": [[6.811, 7.918, 6.641], [7.853, 0.519, 6.25], [1.627, 3.934, 2.412], [1.926, 6.477, 4.173], [9.315, 8.856, 4.149], [10.295, 3.313, 7.145], [6.708, 5.847, 2.323], [3.341, 9.331, 6.553], [2.715, 2.092, 8.003], [4.483, 4.288, 3.527], [1.684, 1.782, 5.035], [2.639, 6.79, 1.337], [6.601, 2.585, 4.338], [7.532, 3.319, 7.113]], "O": [[9.727, 8.51, 10.094], [5.683, 3.396, 5.938], [9.084, 4.907, 6.834], [2.329, 6.228, 9.693], [4.178, 0.903, 7.191], [8.749, 9.65, 2.235], [9.073, 4.732, 4.007], [6.046, 6.299, 5.834], [7.592, 9.098, 5.204], [7.83, 0.129, 10.27], [4.845, 10.233, 9.81], [6.41, 4.148, 3.149], [0.011, 0.891, 1.009], [4.865, 8.592, 5.272], [3.054, 2.937, 5.996], [6.538, 4.624, 8.085], [2.812, 0.233, 4.856], [5.395, 6.673, 9.078], [5.316, 2.491, 1.342], [4.194, 8.079, 0.644], [1.167, 5.045, 5.373], [1.588, 4.13, 7.827], [3.689, 8.351, 8.293], [6.961, 8.038, 0.204], [3.692, 10.187, 1.995], [10.14, 9.72, 5.744], [8.723, 4.43, 1.551], [0.448, 6.977, 7.866], [9.852, 7.21, 5.184], [3.628, 5.541, 4.76], [6.127, 9.365, 2.723], [8.29, 7.044, 2.481], [0.918, 5.854, 2.453], [0.719, 9.11, 3.014], [8.921, 0.128, 8.033], [8.007, 2.468, 0.369], [0.602, 2.701, 3.704], [9.129, 2.859, 8.598], [3.809, 5.439, 7.307], [4.443, 2.311, 3.839], [0.772, 3.592, 0.186], [6.034, 0.891, 5.214], [3.495, 4.833, 1.826], [0.98, 1.681, 6.925], [8.488, 2.4, 5.523], [6.183, 4.784, 0.61], [2.075, 8.047, 5.448], [5.395, 6.985, 3.029], [8.112, 7.504, 8.028], [8.637, 5.407, 9.538], [2.521, 2.297, 1.809], [3.051, 7.845, 3.092], [8.022, 2.07, 2.837], [1.741, 8.781, 0.42], [3.532, 3.61, 9.554], [6.797, 1.626, 7.966], [1.252, 9.254, 7.807], [2.327, 0.947, 9.694], [6.382, 9.234, 8.132]]}}, "run_times": ["melt and quench on the learned potential PET-MAD-S 1.6 (with VASP's single points, to correct its pressure), 6 runs (98 to 103 atoms): 5,500 to 5,881 s each on 4 vCPUs (AMD EPYC).", "r²SCAN+rVV10 relaxation in VASP, 6 runs (98 to 103 atoms): 167 to 296 s each on 16 vCPUs (AMD EPYC, Intel Xeon).", "r²SCAN response to a field in VASP, 4 runs (103 atoms): 617 to 902 s each on 16 vCPUs (AMD EPYC).", "r²SCAN+rVV10 force constants in VASP, 4 runs (103 atoms): 554 to 725 s each on 16 vCPUs (AMD EPYC).", "r²SCAN+rVV10 elastic constants in VASP, 6 runs (98 to 103 atoms): 511 to 956 s each on 16 vCPUs (AMD EPYC).", "HSE06 levels in VASP, 4 runs (103 atoms): 88 to 254 s each on 16 vCPUs (AMD EPYC, Intel Xeon).", "r²SCAN optical spectrum in VASP, 4 runs (103 atoms): 311 to 658 s each on 16 vCPUs (AMD EPYC)."]}